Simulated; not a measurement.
{"material": "amorphous SiO₂/largely crystalline HfO₂ with an oxide layer of 50% Mo and 50% Yb", "family": "dipole layers between amorphous silica and largely crystalline hafnia", "design": {"dopant": "Yb", "codopant": "Mo", "share": 50}, "added_cations_1e14_per_cm2": {"Mo": 3.63, "Yb": 3.63}, "method": "Learned potentials made this structure. NEP89 quenched the two films, and PET-MAD relaxed them, and then, with every mass set to 25 u, melted the middle of the stack at 5000 K, held it at 3200 K for 4.5 ps, cooled it to 1400 K in 9 ps and then to 100 K, and relaxed it. r²SCAN in VASP at 420 eV (PAW, Γ point, dipole correction) then relaxed it for up to 12 steps, towards 0.12 eV/Å. Atoms tagged 0 stayed where the potentials put them, and those tagged 2 moved as one body. A threshold shift is the vacuum step of a blank, which is the same stack with a layer of HfO₂, less this stack's. The learned potential is poor for open 4f shells, so it melted Lu in place of Yb, and only the DFT relaxation tells the two apart. There Yb is trivalent, with its 4f electrons held in the core, so their levels are left out of the gap. Our DFT code has no PAW file of Eu, Gd or Yb with 4f in the core, so VASP calculated these cells. The undoped ones are our DFT code's.", "check_against_measurements": "This method missed its check: for six elements, differences between mean shifts were 0.32 V off, where 0.25 was allowed and predicting no change gives 0.44. That supports a large change's direction, and not its size. The other quantities are unchecked. No measured shift was compared for Mo. No measured shift was compared for Yb.", "limits": "There is no silicon channel, gate metal or fixed charge, and the layer was put at the interface by hand. The potentials have no explicit long-range electrostatics. PET-MAD's energies favour large dipoles more than r²SCAN's do, so it probably exaggerates differences between layers. The slab's free faces can set its gap. The melt's height is fixed by an assumed volume for each oxide, which the added thickness mostly repeats.", "note": "This is one small glass. Its step scatters from glass to glass by 0.6 to 1.2 V, depending on the layer, so only the mean of many is a prediction. A state's shares are of its weight inside VASP's PAW spheres, and another division would give other shares.", "zero_of_the_shifts": "The blank only adds HfO₂ to HfO₂, which should shift nothing, yet its vacuum step lies 0.26 ± 0.05 V from that of the stack with no layer, for an unknown cause. So the zero of these shifts is unsure by about that much, and those from the blank were mostly more negative than the measured ones. This layer's mean shift is negative from the blank and positive from the stack with no layer, so the calculation doesn't show which way it moves a threshold.", "threshold_shift_of_all_cells_V": {"mean": -0.118, "standard_error": 0.078, "cells": 128, "mean_from_the_stack_with_no_layer": 0.147}, "r2SCAN": {"vacuum_step_hafnia_less_silica_eV": -1.011, "slab_gap_eV": 2.407, "highest_filled_state_shares": {"O": 0.9, "Si": 0.0, "Hf": 0.1, "Yb": 0.0, "Mo": 0.0}, "lowest_empty_state_shares": {"O": 0.29, "Si": 0.0, "Hf": 0.0, "Yb": 0.05, "Mo": 0.65}, "threshold_shift_V": -0.403, "largest_force_left_eV_per_angstrom": 0.395, "dopants": {"Mo": {"effective_coordination_number": 3.94, "oxygen_bond_angstrom": 1.786, "share_of_its_oxygens_on_Si": 0.06, "share_of_its_oxygens_on_Hf": 0.56}, "Yb": {"effective_coordination_number": 4.9, "oxygen_bond_angstrom": 2.198, "share_of_its_oxygens_on_Si": 0.67, "share_of_its_oxygens_on_Hf": 0.22}}, "Si_O_Si_bridges": 42, "oxygens_on_one_Si": 12, "O_O_bonds": 0}, "structure_from_the_learned_potentials": {"cell_angstrom": [10.5, 10.5, 30.0], "elements": "O O O O O Si Si O Si Si Si O Si Si O O O Si O Si Si O O Si Si Si O O O O O Si O O O O O O O O Si O O O Si O O O O O O O O Si O O O Si Si O Si Si Si O Si O Si O O O O O Hf O O O Hf O Hf O O O O O O O Hf O O O Hf Hf O O O O Hf O O O O O O Hf Hf O Hf O Hf O O Hf O O Hf Hf O O Hf O Hf O Hf O Hf O Hf O O Hf O Hf O O Hf O O O O O O O Hf Hf O O O O Yb O Mo Yb O O O Yb O O O O Yb O Mo O O Mo O O O Mo", "tags": "10101100000011110010110100110001001100111010000101011100101101001011011021122222121211221221222121211111111222211122211221121112221212122121121111111111111111111111111111", "positions_angstrom": [[9.739, 7.686, 11.017], [6.463, 9.793, 5.283], [8.221, 9.203, 13.564], [7.145, 3.904, 5.664], [5.611, 2.736, 13.74], [9.475, 0.722, 9.116], [5.062, 9.721, 6.121], [4.737, 3.018, 6.207], [2.286, 0.317, 6.201], [1.471, 7.931, 7.47], [6.609, 5.971, 8.556], [3.157, 4.156, 7.937], [1.435, 6.037, 13.555], [7.082, 7.993, 13.524], [1.091, 8.11, 8.985], [0.721, 7.404, 13.929], [5.326, 6.929, 8.182], [5.747, 4.28, 6.399], [2.742, 6.157, 12.487], [3.699, 2.698, 7.397], [0.378, 8.574, 10.341], [4.227, 0.724, 13.083], [3.79, 0.089, 5.565], [5.531, 1.563, 12.56], [8.681, 3.822, 6.232], [6.807, 9.943, 8.55], [10.256, 10.071, 9.995], [4.24, 7.481, 10.693], [4.597, 8.189, 6.011], [6.177, 4.528, 7.95], [0.676, 4.201, 8.576], [3.856, 2.11, 10.155], [8.748, 3.639, 7.852], [8.982, 10.395, 5.344], [6.243, 8.099, 12.166], [6.68, 6.388, 10.152], [1.889, 9.407, 6.912], [8.011, 6.479, 7.836], [9.858, 2.157, 9.772], [7.822, 0.572, 9.165], [2.175, 4.449, 9.194], [4.516, 2.015, 8.616], [9.413, 0.303, 18.554], [9.978, 0.842, 7.56], [9.97, 1.032, 5.944], [5.452, 10.163, 7.66], [8.366, 7.775, 5.521], [2.835, 3.395, 10.266], [2.732, 6.909, 7.217], [8.433, 3.929, 13.228], [0.962, 0.732, 5.337], [1.741, 8.259, 11.276], [2.935, 0.956, 10.888], [2.747, 6.991, 11.046], [9.45, 2.54, 5.585], [2.49, 1.681, 7.074], [6.992, 0.714, 15.082], [7.912, 9.303, 5.862], [5.836, 7.744, 10.647], [6.304, 9.024, 9.783], [9.066, 6.73, 6.576], [7.881, 0.37, 13.796], [4.341, 6.862, 6.872], [4.889, 5.607, 5.967], [2.664, 1.019, 12.546], [9.337, 5.275, 5.894], [9.72, 3.668, 9.142], [1.585, 0.024, 13.173], [0.046, 7.358, 6.906], [2.274, 5.891, 9.929], [9.118, 4.621, 10.246], [7.828, 9.237, 7.496], [9.585, 9.414, 23.177], [6.602, 0.643, 19.868], [1.418, 9.578, 20.735], [0.198, 0.664, 22.898], [6.916, 7.663, 24.268], [5.765, 2.413, 24.707], [4.326, 2.412, 23.188], [2.957, 9.405, 24.65], [7.257, 3.641, 15.568], [0.513, 5.914, 24.713], [1.262, 6.062, 16.905], [5.766, 5.917, 24.707], [7.306, 5.775, 20.035], [1.644, 5.96, 20.466], [6.917, 4.164, 24.273], [2.956, 5.908, 24.661], [9.338, 9.304, 21.049], [0.198, 4.162, 22.901], [9.582, 2.414, 23.18], [2.849, 0.607, 20.573], [2.92, 0.662, 22.702], [5.445, 4.162, 22.891], [2.957, 2.404, 24.666], [5.832, 4.713, 12.253], [9.584, 5.914, 23.176], [4.114, 0.588, 19.041], [0.513, 2.411, 24.717], [4.118, 6.262, 20.851], [4.058, 9.301, 20.992], [8.918, 5.74, 16.221], [9.134, 9.425, 16.035], [5.482, 2.301, 19.467], [8.42, 7.517, 20.61], [6.466, 5.75, 17.475], [5.403, 1.852, 15.8], [5.447, 7.66, 22.882], [4.328, 5.91, 23.187], [2.923, 7.65, 22.702], [8.204, 2.417, 24.645], [5.56, 6.274, 19.331], [3.479, 7.671, 15.997], [9.402, 0.935, 13.784], [1.665, 7.659, 24.286], [1.664, 4.159, 24.293], [8.173, 4.164, 22.688], [6.797, 9.57, 17.596], [5.17, 8.789, 16.362], [8.173, 0.668, 22.688], [6.914, 0.664, 24.271], [9.481, 5.877, 21.108], [8.442, 4.086, 20.512], [8.204, 9.414, 24.638], [10.204, 0.58, 20.446], [9.522, 2.382, 21.037], [2.932, 4.403, 20.236], [2.921, 4.151, 22.709], [0.514, 9.411, 24.714], [4.33, 9.41, 23.179], [4.937, 7.985, 18.244], [1.666, 0.66, 24.289], [6.209, 8.126, 14.851], [0.201, 7.664, 22.892], [2.393, 7.726, 20.704], [5.765, 9.414, 24.7], [8.205, 5.917, 24.64], [6.534, 8.074, 20.294], [8.175, 7.661, 22.685], [2.288, 8.065, 18.607], [4.688, 4.424, 19.222], [5.443, 0.664, 22.886], [5.507, 9.617, 19.539], [2.009, 4.018, 16.499], [3.662, 3.116, 15.649], [1.047, 8.999, 16.209], [5.45, 5.23, 14.726], [4.538, 0.082, 16.134], [0.147, 9.412, 14.191], [2.24, 2.557, 13.006], [7.812, 4.694, 16.958], [10.486, 2.891, 13.718], [0.528, 3.117, 15.676], [1.302, 1.55, 19.904], [6.938, 0.778, 12.501], [9.204, 5.848, 11.828], [2.182, 3.889, 18.474], [5.94, 2.414, 17.549], [3.867, 2.474, 20.932], [6.773, 3.188, 20.594], [3.764, 4.114, 13.646], [5.156, 2.257, 11.142], [6.795, 4.683, 13.682], [9.0, 8.004, 18.549], [2.243, 5.196, 14.705], [1.952, 7.677, 16.917], [7.724, 6.467, 13.435], [8.624, 3.955, 18.398], [0.374, 4.994, 12.88], [8.602, 9.486, 17.662]]}, "structure_after_r2SCAN": {"cell_angstrom": [10.5, 10.5, 30.0], "elements": "O O O O O Si Si O Si Si Si O Si Si O O O Si O Si Si O O Si Si Si O O O O O Si O O O O O O O O Si O O O Si O O O O O O O O Si O O O Si Si O Si Si Si O Si O Si O O O O O Hf O O O Hf O Hf O O O O O O O Hf O O O Hf Hf O O O O Hf O O O O O O Hf Hf O Hf O Hf O O Hf O O Hf Hf O O Hf O Hf O Hf O Hf O Hf O O Hf O Hf O O Hf O O O O O O O Hf Hf O O O O Yb O Mo Yb O O O Yb O O O O Yb O Mo O O Mo O O O Mo", "tags": "10101100000011110010110100110001001100111010000101011100101101001011011021122222121211221221222121211111111222211122211221121112221212122121121111111111111111111111111111", "positions_angstrom": [[9.786, 7.724, 11.047], [6.463, 9.793, 5.283], [8.287, 9.256, 13.504], [7.145, 3.904, 5.664], [5.595, 2.746, 13.684], [9.477, 0.734, 9.117], [5.062, 9.721, 6.121], [4.737, 3.018, 6.207], [2.286, 0.317, 6.201], [1.471, 7.931, 7.47], [6.609, 5.971, 8.556], [3.157, 4.156, 7.937], [1.522, 6.085, 13.536], [7.163, 8.023, 13.497], [1.09, 8.114, 8.981], [0.803, 7.454, 13.891], [5.326, 6.929, 8.182], [5.747, 4.28, 6.399], [2.816, 6.191, 12.461], [3.699, 2.698, 7.397], [0.411, 8.606, 10.341], [4.293, 0.648, 13.007], [3.79, 0.089, 5.565], [5.564, 1.558, 12.529], [8.681, 3.822, 6.232], [6.807, 9.943, 8.55], [10.28, 10.095, 9.99], [4.274, 7.505, 10.666], [4.597, 8.189, 6.011], [6.177, 4.528, 7.95], [0.676, 4.201, 8.576], [3.861, 2.118, 10.148], [8.748, 3.639, 7.852], [8.982, 10.395, 5.344], [6.276, 8.108, 12.166], [6.698, 6.401, 10.142], [1.889, 9.407, 6.912], [8.011, 6.479, 7.836], [9.857, 2.17, 9.77], [7.827, 0.574, 9.159], [2.175, 4.454, 9.192], [4.516, 2.015, 8.616], [9.48, 0.532, 18.474], [9.978, 0.842, 7.56], [9.97, 1.032, 5.944], [5.452, 10.163, 7.66], [8.366, 7.775, 5.521], [2.846, 3.408, 10.265], [2.732, 6.909, 7.217], [8.586, 3.964, 13.288], [0.962, 0.732, 5.337], [1.792, 8.29, 11.244], [2.937, 0.958, 10.855], [2.788, 7.015, 11.018], [9.45, 2.54, 5.585], [2.49, 1.681, 7.074], [7.024, 0.745, 15.052], [7.912, 9.303, 5.862], [5.869, 7.753, 10.649], [6.328, 9.029, 9.783], [9.066, 6.73, 6.576], [7.938, 0.423, 13.768], [4.341, 6.862, 6.872], [4.889, 5.607, 5.967], [2.732, 1.008, 12.521], [9.337, 5.275, 5.894], [9.72, 3.677, 9.142], [1.618, 0.046, 13.14], [0.046, 7.358, 6.906], [2.294, 5.902, 9.919], [9.154, 4.65, 10.248], [7.828, 9.237, 7.496], [9.555, 9.671, 23.096], [6.608, 0.871, 19.797], [1.423, 9.814, 20.629], [0.168, 0.922, 22.816], [6.887, 7.921, 24.187], [5.735, 2.671, 24.626], [4.296, 2.669, 23.106], [2.927, 9.663, 24.569], [7.124, 3.598, 15.467], [0.483, 6.172, 24.632], [1.477, 6.198, 16.866], [5.736, 6.175, 24.626], [7.308, 6.025, 19.95], [1.674, 6.217, 20.363], [6.888, 4.422, 24.192], [2.926, 6.166, 24.58], [9.324, 9.558, 20.976], [0.169, 4.42, 22.82], [9.552, 2.672, 23.099], [2.841, 0.854, 20.508], [2.89, 0.92, 22.621], [5.416, 4.419, 22.81], [2.927, 2.662, 24.585], [6.094, 4.664, 12.134], [9.554, 6.172, 23.095], [4.131, 0.87, 18.995], [0.484, 2.669, 24.636], [4.128, 6.515, 20.79], [4.06, 9.557, 20.911], [8.772, 5.606, 16.125], [9.208, 9.557, 15.982], [5.504, 2.546, 19.45], [8.397, 7.769, 20.543], [6.389, 5.832, 17.432], [5.539, 2.069, 15.789], [5.417, 7.918, 22.801], [4.298, 6.168, 23.106], [2.893, 7.907, 22.62], [8.174, 2.675, 24.564], [5.567, 6.518, 19.27], [3.595, 7.924, 15.888], [9.459, 0.992, 13.791], [1.636, 7.917, 24.205], [1.634, 4.416, 24.212], [8.143, 4.421, 22.607], [6.867, 9.82, 17.552], [5.291, 9.028, 16.267], [8.143, 0.926, 22.607], [6.884, 0.922, 24.19], [9.457, 6.128, 21.039], [8.411, 4.328, 20.463], [8.174, 9.672, 24.557], [10.187, 0.837, 20.387], [9.494, 2.636, 20.974], [2.948, 4.643, 20.194], [2.891, 4.409, 22.628], [0.484, 9.669, 24.633], [4.3, 9.668, 23.098], [5.03, 8.213, 18.121], [1.636, 0.917, 24.208], [6.321, 8.209, 14.834], [0.171, 7.922, 22.811], [2.405, 7.982, 20.622], [5.736, 9.671, 24.619], [8.175, 6.175, 24.559], [6.522, 8.332, 20.219], [8.145, 7.919, 22.604], [2.42, 8.293, 18.526], [4.705, 4.663, 19.206], [5.414, 0.921, 22.804], [5.501, 9.867, 19.44], [2.11, 4.124, 16.476], [3.789, 3.26, 15.649], [1.09, 9.094, 16.117], [5.5, 5.359, 14.552], [4.632, 0.32, 16.167], [0.171, 9.462, 14.163], [2.362, 2.553, 13.003], [7.635, 4.649, 16.952], [10.609, 2.91, 13.698], [0.67, 3.171, 15.647], [1.29, 1.811, 19.895], [7.008, 0.842, 12.47], [9.304, 5.851, 11.843], [2.247, 4.056, 18.442], [6.069, 2.738, 17.546], [3.88, 2.711, 20.892], [6.746, 3.431, 20.6], [3.834, 4.162, 13.614], [5.165, 2.257, 11.12], [6.912, 4.704, 13.641], [9.025, 8.216, 18.513], [2.331, 5.257, 14.685], [2.089, 7.85, 16.842], [7.839, 6.516, 13.408], [8.517, 4.012, 18.382], [0.484, 5.016, 12.87], [8.668, 9.697, 17.608]]}, "run_times": ["melt and quench of 2 cells with the learned potential PET-MAD, 64 runs (170 atoms): 2,215 to 4,688 s each on 4 vCPUs (AMD EPYC, Intel Xeon).", "r²SCAN relaxation in VASP, 128 runs (170 atoms): 1,305 to 7,396 s each on 16 vCPUs (AMD EPYC, Intel Xeon).", "HSE06 single point in VASP, 4 runs (170 atoms): 1,923 to 3,424 s each on 16 vCPUs (AMD EPYC, Intel Xeon)."]}